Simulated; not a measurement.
{"what": "the Al 2p, Hf 4f and O 1s XPS lines at a defect", "defect": "a vacancy of O", "place": "1.9 Å into the amorphous Al₂O₃ from interface 2, amorphous HfO₂ over amorphous Al₂O₃", "stack": "amorphous HfO₂ on amorphous Al₂O₃", "series": ["XPS lines: the O vacancy in a stack of amorphous HfO₂ on amorphous Al₂O₃, by its depth at interface 2, amorphous HfO₂ over amorphous Al₂O₃"], "model": "The clean cell has 250 atoms and is 11.0 × 11.0 Å in the plane. It repeats 12 Å of amorphous HfO₂ and 11 Å of amorphous Al₂O₃, with no vacuum. The periodic stack has 12 Å of amorphous HfO₂ and 11 Å of amorphous Al₂O₃, with two abrupt interfaces and no hydrogen. Both glasses were melted and quenched together, with walls to keep their cations from mixing, on the learned potential NEP89, and then annealed on the learned potential PET-MAD, while a restraint kept the layers from polarising along the normal. This one was chosen from 8 that r²SCAN relaxed, by their energies, gaps, built-in fields and odd coordinations. r²SCAN aged it by keeping whichever of 210 local disturbances lowered it, and relaxed its atoms and its period at a fixed area. It is one model of many possible local structures.", "method": "XPS binding energies by ΔSCF in VASP 6.6.1, with plane waves to 420 eV and PAW potentials, in the screened hybrid HSE06, the meta-GGA r²SCAN and the GGA PBEsol, each self-consistent. A binding energy is the total energy with one core electron taken from one atom, less the ground state's, with the atoms held. The valence electrons relax about the hole. The hole is spherical and has no spin, and the other core electrons are frozen, so there are no multiplets, spin–orbit splittings, satellites or widths. The structures were relaxed beforehand in our DFT code's HSE06. The runs have the one k-point (¼, ¼, ¼). The electron leaves the cell, and the hole's periodic images are removed by this study's own solution of Komsa and Pasquarello's model, with the layers' calculated optical permittivities. That leaves a lone hole at its nearest interface, with the thick layer on each side going on for ever, and with any layer of under 8.5 Å between them as it is. No layer has free carriers. The defect has the lowest form that a search found near its site, from starts that were built by rule or proposed by learned potentials. It's named as it was built, and its bonds show what it became. Only a few of the added and near atoms have a hole. Most near ones were picked for a bond to an added atom or for the largest change of their potential in our DFT code, so they aren't typical. Each charge has the spin that a search for lower electronic states found in our DFT code, and keeps it with the hole. Of the charges that stayed at the defect, those given are up to three that HSE06 has lowest as the Fermi level crosses the gap of amorphous HfO₂, with the one at its top, and the neutral one of a bare O vacancy. None under −4 was tried, and those over +4 only for some impurities and added protons. The defect's own images are removed by that model too, with static permittivities, and its cell is lined up with the clean stack at the far atoms. The PAW files are Al_GW, Hf_sv_GW and O. VASP's warning from BRMIX comes once, as a charged cell's run starts from neutral atoms' densities, and is harmless there. Where mixing didn't settle, a run went on by direct minimisation, and any error from FEXCP is that first try's.", "known_errors": "Against measurements, this study's HSE06 values (r²SCAN's at metals) were off on average by 0.32 eV (28.4%) in 55 shifts of atoms at interfaces or defects (with the right sign in 50 of the 51 of 0.3 eV or more), 0.33 eV (12.1%) in 16 shifts between layers (with the right sign in 16 of the 16 of 0.3 eV or more) and 0.42 eV (42% of a typical shift of 1 eV) in 38 lines counted from another element's or from a metal's Fermi level. Our marks are 25% with nine right signs in ten for each of the first two groups, and 0.5 eV for the third. By those, the first misses. Without GeO₂'s values, whose miss led us to change Ge's PAW file, the first group was 0.29 eV (26.6%) off, and the first misses. 49 more measured values have no calculated one. A measured peak's assignment to a bonding is itself often inferred, and some were measured on another shell, as Ga's and Ge's 3d. Of the shifts in the first two groups, O's 12 were 0.50 eV (32.1%) off. As a test of the frozen core, HSE06's shifts between gas molecules were set against all-electron ΔSCF in PySCF: Al 2p was, on average over 2 shifts, 0.15 eV (12%) off; Hf 4f was, on average over 3 shifts, 0.29 eV (21%) too large; O 1s was, on average over 15 shifts, 0.02 eV (1%) off. In r²SCAN, a cell of twice the area moved six shifts in three clean stacks by up to 0.04 eV (4% of a shift of 1 eV), and a 4 × 4 mesh of k-points by up to 0.01. A shift between two layers includes this model's interface dipole. Its error can only be judged from the band offsets, which have the functional's own error too. In our DFT code's HSE06 its barrier for electrons from amorphous HfO₂ into amorphous Al₂O₃, as a mean over its interfaces, is 0.35 eV (126%) under the difference of their measured barriers on Si, and has the opposite sign, so which side's band edge is the higher is probably wrong here. Over this study's defects the size checks average 0.02, 0.03 and 0.07 eV at charges 0, ±1 and ±2 (about 9, 3 and 6% of the initial-state changes), though far-reaching forms have none. At ±3 and ±4, where few have one, the correction for the defect's images averages 0.4 eV (25%). No higher charge has one, so those are the least sure. ", "notes": ["With the defect in charge +2, 10 bonds beyond the defect's own atoms have formed or broken, so the changes include a rearrangement of the stack."], "conventions": "A shift is positive where the binding energy is higher, and counts from a layer's mean line in the clean stack: Al 2p and O 1s from that of the amorphous Al₂O₃ and Hf 4f and O 1s from that of the amorphous HfO₂. A mean line is that of the layer's regular inner atoms, with their mean initial state and the mean screening of up to three of them. A shift's initial-state part is that of the core's Kohn–Sham level in the ground state, and its final-state part is the rest, which comes from how the hole is screened. Where both layers have an element, each atom's shift counts from the layer in which it lies. No shift between the two layers is given, since this model's interface dipole is probably far from a real stack's. Each binding energy is calculated as a difference from the same line in a gas, and put on an absolute scale by the measured Al 2p at 79.33 eV in Al(C₅H₇O₂)₃ (as given in Schaaf, Lawrence Berkeley Laboratory preprint LBL-4176, 1975, on an old scale that is probably about 0.2 eV low) and O 1s at 539.9 eV in H₂O (as given in Huang, J. Chem. Theory Comput., 20, 7990, 2024). A shift uses no measured value. The valence edge of amorphous HfO₂ is its bulk's, at the layer's middle in the clean stack, in each functional's own bands, and a crystal's includes spin–orbit coupling. Its distance from this cell's last filled level is our DFT code's, with r²SCAN's for PBEsol. A measurement from the Fermi level is higher by that level's height over the edge. An IAO charge is an atom's charge in our DFT code's intrinsic atomic orbitals, in HSE06, without the hole. Atoms keep their numbers in the clean stack. A depth counts from the plane that divides two layers, which an interface's own atoms can lie on either side of. Interface 1 is amorphous HfO₂ under amorphous Al₂O₃. Interface 2 is amorphous HfO₂ over amorphous Al₂O₃. Added atoms follow the last. A change is an atom's binding energy with the defect, less its own in the clean stack. Places in Å count from the defect's centre, with z across the layers. A size check is what a cell of twice the area, relaxed again, would add to a line's initial-state part, going by the potential at that atom in our DFT code's HSE06. The values don't include it.", "mean_lines_of_the_clean_stack": [{"line": "Hf 4f", "layer": "amorphous HfO₂", "inner_atoms": 21, "of_which_a_hole_counts_in_the_mean": 3, "shift_eV": "the zero", "Hf 4f binding energy from the valence edge of amorphous HfO₂, less that of gaseous HfF₄ from the vacuum, eV": {"HSE06": -11.55, "r²SCAN": -10.76, "PBEsol": -10.48}, "standard_deviation_of_their_initial_state_shifts_in_PBEsol_eV": 0.24, "slope_of_the_layer's_initial_state_shifts_along_z_in_PBEsol_eV_per_nm": 0.04, "part of the line that is screening by the other layers, in the continuum model, eV": 0.04}, {"line": "O 1s", "layer": "amorphous HfO₂", "inner_atoms": 39, "of_which_a_hole_counts_in_the_mean": 3, "shift_eV": "the zero", "O 1s binding energy from the valence edge of amorphous HfO₂, eV": {"HSE06": 527.45, "r²SCAN": 528.19, "PBEsol": 528.61}, "standard_deviation_of_their_initial_state_shifts_in_PBEsol_eV": 0.29, "slope_of_the_layer's_initial_state_shifts_along_z_in_PBEsol_eV_per_nm": 0.04, "part of the line that is screening by the other layers, in the continuum model, eV": 0.04}, {"line": "Al 2p", "layer": "amorphous Al₂O₃", "inner_atoms": 23, "of_which_a_hole_counts_in_the_mean": 3, "shift_eV": "the zero", "Al 2p binding energy on a scale that puts the mean O 1s line of the amorphous Al₂O₃ at 531 eV, eV": {"HSE06": 74.7, "r²SCAN": 74.63, "PBEsol": 74.56}, "standard_deviation_of_their_initial_state_shifts_in_PBEsol_eV": 0.25, "slope_of_the_layer's_initial_state_shifts_along_z_in_PBEsol_eV_per_nm": -0.36, "part of the line that is screening by the other layers, in the continuum model, eV": -0.05}, {"line": "O 1s", "layer": "amorphous Al₂O₃", "inner_atoms": 39, "of_which_a_hole_counts_in_the_mean": 3, "shift_eV": "the zero", "standard_deviation_of_their_initial_state_shifts_in_PBEsol_eV": 0.45, "slope_of_the_layer's_initial_state_shifts_along_z_in_PBEsol_eV_per_nm": -0.36, "part of the line that is screening by the other layers, in the continuum model, eV": -0.07}], "the_same_atoms_in_the_clean_stack": [{"atom": "Al141", "place": "1.7 Å into the amorphous Al₂O₃ from interface 2", "bonds_angstrom": {"O65": 1.708, "O180": 1.779, "O203": 1.825, "O187": 1.841, "O200": 1.962}, "iao_charge": 1.28, "Al 2p shift, eV": {"HSE06": -0.37, "r²SCAN": -0.38, "PBEsol": -0.37}, "parts_of_PBEsol's_shift_eV": {"initial_state": -0.21, "final_state": -0.16}}, {"atom": "Hf32", "place": "0.4 Å into the amorphous HfO₂ from interface 2", "bonds_angstrom": {"O42": 1.964, "O108": 2.013, "O187": 2.034, "O230": 2.089, "O105": 2.137, "O203": 2.394}, "iao_charge": 1.59, "Hf 4f shift, eV": {"HSE06": 0.14, "r²SCAN": 0.13, "PBEsol": 0.14}, "parts_of_PBEsol's_shift_eV": {"initial_state": -0.02, "final_state": 0.16}}, {"atom": "O235", "place": "3.1 Å into the amorphous Al₂O₃ from interface 2", "bonds_angstrom": {"Al147": 1.732, "Al151": 1.78, "Al139": 1.813}, "bond_angles_degrees": [95, 125, 130], "iao_charge": -0.92, "O 1s shift, eV": {"HSE06": -0.29, "r²SCAN": -0.32, "PBEsol": -0.27}, "parts_of_PBEsol's_shift_eV": {"initial_state": -0.61, "final_state": 0.34}}, {"atom": "O230", "place": "0.3 Å into the amorphous Al₂O₃ from interface 2", "bonds_angstrom": {"Al143": 1.783, "Hf34": 2.016, "Hf32": 2.089}, "bond_angles_degrees": [109, 115, 129], "iao_charge": -0.79, "O 1s shift, eV": {"HSE06": -0.32, "r²SCAN": -0.39, "PBEsol": -0.36}, "parts_of_PBEsol's_shift_eV": {"initial_state": 0.06, "final_state": -0.42}}], "with_the_defect": [{"charge": "+2", "net_spin_moment_mu_B": 0, "Fermi levels at which our DFT code's HSE06 has it lowest of the charges that stayed at the defect, in eV over the valence edge of amorphous HfO₂ where that layer comes nearest, in a gap of 5.55 eV": [0.0, 3.77], "place": "1.9 Å into the amorphous Al₂O₃ from interface 2", "new_bonds_angstrom": {"O60–Al151": 2.03, "O63–Al165": 2.15, "O98–Al151": 2.04, "O115–Al126": 1.82, "O119–Al160": 1.82, "Al128–O195": 2.03, "Al143–O235": 1.89, "Al153–O209": 1.89}, "broken_bonds_angstrom": {"Al126–O209": 2.65, "Al151–O235": 3.74, "Al160–O200": 3.46}, "atoms_with_a_hole": [{"atom": "Al141", "which": "2.2 Å from the defect's centre", "place": "1.5 Å into the amorphous Al₂O₃ from interface 2", "bonds_angstrom": {"O65": 1.707, "O187": 1.716, "O200": 1.719, "O180": 1.723}, "iao_charge": 1.31, "Al 2p shift, eV": {"HSE06": -0.06, "r²SCAN": -0.1, "PBEsol": -0.09}, "parts_of_PBEsol's_shift_eV": {"initial_state": 0.03, "final_state": -0.12}, "change_eV": {"HSE06": 0.31, "r²SCAN": 0.28, "PBEsol": 0.28}, "parts_of_PBEsol's_change_eV": {"initial_state": 0.24, "final_state": 0.04}}, {"atom": "Hf32", "which": "2.5 Å from the defect's centre", "place": "0.5 Å into the amorphous HfO₂ from interface 2", "bonds_angstrom": {"O42": 1.907, "O108": 2.001, "O187": 2.041, "O105": 2.06, "O230": 2.129}, "iao_charge": 1.59, "Hf 4f shift, eV": {"HSE06": 0.54, "r²SCAN": 0.52, "PBEsol": 0.51}, "parts_of_PBEsol's_shift_eV": {"initial_state": 0.31, "final_state": 0.2}, "change_eV": {"HSE06": 0.4, "r²SCAN": 0.38, "PBEsol": 0.37}, "parts_of_PBEsol's_change_eV": {"initial_state": 0.33, "final_state": 0.04}}, {"atom": "O235", "which": "1.8 Å from the defect's centre", "place": "3.1 Å into the amorphous Al₂O₃ from interface 2", "bonds_angstrom": {"Al147": 1.725, "Al143": 1.89, "Al139": 1.891}, "bond_angles_degrees": [98, 127, 135], "iao_charge": -0.89, "O 1s shift, eV": {"HSE06": 0.68, "r²SCAN": 0.65, "PBEsol": 0.61}, "parts_of_PBEsol's_shift_eV": {"initial_state": 0.52, "final_state": 0.09}, "change_eV": {"HSE06": 0.97, "r²SCAN": 0.96, "PBEsol": 0.88}, "parts_of_PBEsol's_change_eV": {"initial_state": 1.13, "final_state": -0.25}}, {"atom": "O230", "which": "2.1 Å from the defect's centre", "place": "0.6 Å into the amorphous Al₂O₃ from interface 2", "bonds_angstrom": {"Al143": 1.755, "Hf34": 2.077, "Hf32": 2.129}, "bond_angles_degrees": [105, 118, 134], "iao_charge": -0.81, "O 1s shift, eV": {"HSE06": -0.01, "r²SCAN": -0.08, "PBEsol": -0.07}, "parts_of_PBEsol's_shift_eV": {"initial_state": 0.37, "final_state": -0.44}, "change_eV": {"HSE06": 0.31, "r²SCAN": 0.31, "PBEsol": 0.29}, "parts_of_PBEsol's_change_eV": {"initial_state": 0.32, "final_state": -0.03}}], "near_atoms_angstrom": {"O235": [-1.15, -0.6, -1.18], "Al147": [-0.99, 1.12, -1.31], "Al143": [-0.14, -1.98, -0.37], "O200": [0.4, 1.87, -0.64], "O230": [-0.19, -1.61, 1.34], "Al141": [1.62, 1.37, 0.46], "O187": [1.43, 0.32, 1.8], "Hf32": [-0.5, 0.18, 2.47], "O239": [1.5, -1.7, -1.31], "O108": [-2.28, 0.47, 1.62], "O65": [2.87, 0.7, -0.5], "O212": [-2.11, 2.22, -0.5], "O174": [-1.59, -2.89, -0.89], "O183": [-0.75, 1.27, -3.08], "Al142": [3.16, -1.06, -0.83], "O180": [1.51, 2.93, 1.19], "Al139": [-2.35, -1.69, -2.15]}, "PBEsol's initial-state changes of the near atoms' lines, with no hole, eV": {"O235 1s": 1.13, "Al147 2p": 0.32, "Al143 2p": 0.32, "O200 1s": 0.44, "O230 1s": 0.32, "Al141 2p": 0.24, "O187 1s": 0.88, "Hf32 4f": 0.33, "O239 1s": 0.81, "O108 1s": 0.39, "O65 1s": 0.91, "O212 1s": 0.53, "O174 1s": 0.0, "O183 1s": 0.44, "Al142 2p": 1.04, "O180 1s": 0.28, "Al139 2p": 0.82}}, {"charge": "0", "net_spin_moment_mu_B": 0, "Fermi levels at which our DFT code's HSE06 has it lowest of the charges that stayed at the defect, in eV over the valence edge of amorphous HfO₂ where that layer comes nearest, in a gap of 5.55 eV": [3.79, 5.55], "place": "1.9 Å into the amorphous Al₂O₃ from interface 2", "new_bonds_angstrom": {"O115–Al126": 2.2}, "broken_bonds_angstrom": {"Al147–O183": 2.76}, "atoms_with_a_hole": [{"atom": "Al141", "which": "1.8 Å from the defect's centre", "place": "1.6 Å into the amorphous Al₂O₃ from interface 2", "bonds_angstrom": {"O65": 1.722, "O180": 1.77, "O187": 1.818, "O200": 2.015}, "iao_charge": 0.98, "Al 2p shift, eV": {"HSE06": -1.08, "r²SCAN": -1.13, "PBEsol": -1.03}, "parts_of_PBEsol's_shift_eV": {"initial_state": -0.45, "final_state": -0.58}, "change_eV": {"HSE06": -0.71, "r²SCAN": -0.75, "PBEsol": -0.66}, "parts_of_PBEsol's_change_eV": {"initial_state": -0.23, "final_state": -0.43}, "size_check_eV": -0.04}, {"atom": "Hf32", "which": "2.4 Å from the defect's centre", "place": "0.4 Å into the amorphous HfO₂ from interface 2", "bonds_angstrom": {"O42": 1.987, "O108": 2.027, "O187": 2.028, "O105": 2.099, "O230": 2.117}, "iao_charge": 1.49, "Hf 4f shift, eV": {"HSE06": -0.26, "r²SCAN": -0.27, "PBEsol": -0.2}, "parts_of_PBEsol's_shift_eV": {"initial_state": -0.17, "final_state": -0.03}, "change_eV": {"HSE06": -0.4, "r²SCAN": -0.4, "PBEsol": -0.34}, "parts_of_PBEsol's_change_eV": {"initial_state": -0.15, "final_state": -0.19}, "size_check_eV": 0.0}, {"atom": "O235", "which": "2.4 Å from the defect's centre", "place": "3.0 Å into the amorphous Al₂O₃ from interface 2", "bonds_angstrom": {"Al147": 1.741, "Al151": 1.815, "Al139": 1.852}, "bond_angles_degrees": [91, 119, 146], "iao_charge": -0.9, "O 1s shift, eV": {"HSE06": -0.03, "r²SCAN": -0.06, "PBEsol": -0.04}, "parts_of_PBEsol's_shift_eV": {"initial_state": -0.08, "final_state": 0.04}, "change_eV": {"HSE06": 0.26, "r²SCAN": 0.26, "PBEsol": 0.23}, "parts_of_PBEsol's_change_eV": {"initial_state": 0.53, "final_state": -0.3}, "size_check_eV": -0.02}, {"atom": "O230", "which": "2.3 Å from the defect's centre", "place": "0.5 Å into the amorphous Al₂O₃ from interface 2", "bonds_angstrom": {"Al143": 1.742, "Hf34": 2.074, "Hf32": 2.117}, "bond_angles_degrees": [107, 119, 132], "iao_charge": -0.81, "O 1s shift, eV": {"HSE06": -0.14, "r²SCAN": -0.22, "PBEsol": -0.21}, "parts_of_PBEsol's_shift_eV": {"initial_state": 0.29, "final_state": -0.5}, "change_eV": {"HSE06": 0.17, "r²SCAN": 0.17, "PBEsol": 0.15}, "parts_of_PBEsol's_change_eV": {"initial_state": 0.23, "final_state": -0.08}, "size_check_eV": 0.01}], "near_atoms_angstrom": {"Al147": [-1.1, 0.96, -0.52], "Al141": [1.24, 1.24, 0.28], "Al143": [0.23, -2.19, -0.19], "O230": [-0.02, -1.72, 1.47], "Hf32": [-0.38, 0.16, 2.38], "O235": [-2.16, -0.3, -1.08], "O200": [0.16, 2.14, -1.16], "O187": [1.57, 0.44, 1.88], "O239": [1.56, -1.83, -1.31], "O65": [2.65, 0.77, -0.59], "O108": [-2.29, 0.6, 1.88], "O174": [-1.27, -2.73, -0.93], "O212": [-2.22, 2.29, -0.2], "O180": [1.33, 2.87, 0.97], "O183": [-0.59, 0.88, -3.23], "Al142": [3.15, -0.98, -0.89], "Al139": [-2.33, -1.78, -2.17]}, "PBEsol's initial-state changes of the near atoms' lines, with no hole, eV": {"Al147 2p": -0.23, "Al141 2p": -0.23, "Al143 2p": 0.02, "O230 1s": 0.23, "Hf32 4f": -0.15, "O235 1s": 0.53, "O200 1s": 0.1, "O187 1s": 0.08, "O239 1s": 0.26, "O65 1s": -0.04, "O108 1s": 0.03, "O174 1s": 0.22, "O212 1s": 0.0, "O180 1s": 0.02, "O183 1s": -1.01, "Al142 2p": 0.08, "Al139 2p": 0.17}}], "agreement_of_the_functionals_on_the_changes": {"margin": 0.1, "all methods": {"on_each_atom's_sign": {"agree": 8, "disagree": 0}, "on_each_pair's_order": {"agree": 22, "disagree": 0, "too_close_to_tell": 6}}, "r²SCAN against HSE06": {"on_each_atom's_sign": {"agree": 8, "disagree": 0}, "on_each_pair's_order": {"agree": 22, "disagree": 0, "too_close_to_tell": 6}, "mean_difference": -0.0125, "mean_absolute_difference_as_percent_of_the_mean_size": 2.8, "mean_absolute_difference_in_changes_between_atoms_as_percent_of_their_mean_size": 3.1}, "PBEsol against HSE06": {"on_each_atom's_sign": {"agree": 8, "disagree": 0}, "on_each_pair's_order": {"agree": 22, "disagree": 0, "too_close_to_tell": 6}, "mean_difference": -0.0138, "mean_absolute_difference_as_percent_of_the_mean_size": 9.3, "mean_absolute_difference_in_changes_between_atoms_as_percent_of_their_mean_size": 9.2}}, "median minutes for one hole on 32 CPUs, with each functional starting from the last one's orbitals": {"PBEsol": 5.0, "r²SCAN": 4.5, "HSE06": 30.9}, "run_times": ["single points of the ground state in VASP, in PBEsol, then r²SCAN, then HSE06, 3 runs (249 to 250 atoms): 2,399 to 3,033 s each on 32 vCPUs (AMD EPYC, Intel Xeon).", "single points with a core hole in VASP, in PBEsol, then r²SCAN, then HSE06, 24 runs (249 to 250 atoms): 1,602 to 3,916 s each on 32 vCPUs (AMD EPYC, Intel Xeon)."]}